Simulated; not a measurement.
{"formula": "Ba2LaThO6", "space_group": "P2_1/c", "property": "band gap", "method": {"name": "HSE06, without phonons or spin–orbit coupling", "program": "dft", "known_error": "In our tests HSE06 and r²SCAN disagreed on which magnets are half-metals, as on Co₂MnSi and Co₂FeSi, and we have no test of one spin's gap against measurement."}, "notes": ["HSE06 exaggerates a metal's splitting of the spins, and can make a half-metal of one that really has no such gap, or no moments.", "The calculation keeps the crystal's symmetry, so it could miss a gap that needs orbitals or charges to order, or atoms to pair.", "The remaining notes are on the crystal's structure and ground state.", "r²SCAN can give a metal moments that are too large, or that the real one lacks, and can choose the wrong order."], "caution": "The crystal's structure or ground state is in some doubt; see the notes after the results.", "values": {"band_gap_eV": 0.0, "gap_of_one_spin_eV": 6.07, "sizes_of_the_largest_moments_within_atomic_spheres_μB": {"O": 0.16}}, "structure": {"cell": {"a": 6.363, "b": 6.424, "c": 11.04, "beta": 125.14}, "sites": [["Ba", "4e", 0.2384, 0.0347, 0.7493], ["La", "2a", 0, 0, 0], ["Th", "2d", 0.5, 0, 0.5], ["O", "4e", 0.166, 0.2054, 0.449], ["O", "4e", 0.2408, 0.7177, 0.4465], ["O", "4e", 0.3516, 0.034, 0.2564]], "relaxed_in": "r²SCAN", "starting_structure": "a calculated one from the Alexandria database"}, "ground_state": {"method": "r²SCAN", "program": "dft", "energy_above_hull_meV_per_atom": 86, "band_gap_eV": 0.0, "band_gap_with_spin_orbit_eV": 0.0, "magnetic_order": "ferromagnetic", "kind_of_order_is_decided_in_this_method": false}, "notes_on_the_results": {"notes": ["It is a half-metal in HSE06: the majority spin has a gap of 6.07 eV, with the Fermi level about 0.6 eV above the gap's lower edge.", "In r²SCAN it is a half-metal too.", "The remaining notes are on the crystal's structure and ground state.", "The magnetic order is undecided, since the lowest states are too close to rank with confidence.", "The crystal's carriers and moments are those of holes in its anions' p bands. A functional without exact exchange spreads such holes too far, and so can a hybrid on the same symmetric structure. A real crystal would probably trap them, on single anions or in bonds between two, and not be a magnetic metal."]}, "run_times": {"this_property": ["HSE06 single point with band energies (20 atoms, 54 k-points, bands at 10 k-points, spin-polarised): 33 s on 32 vCPUs (AMD EPYC)."]}}